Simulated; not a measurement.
{"formula": "Sr3La2CoFe4O15", "space_group": "R-3m", "property": "plasma frequency and Fermi velocity", "method": {"name": "r²SCAN+U (U = 2.3 eV on Co and 2.5 eV on Fe)", "program": "The DFT code and BoltzTraP2 26.3.1", "known_error": "In our tests on 28 metals, its plasma frequencies missed the measured ones by 13% in the median and were mostly too high, most of all in the magnets Fe and FeSn, at 1.7 and 2.6 times the measured."}, "notes": ["BoltzTraP2 interpolated the bands from 1572 irreducible k-points. The sums over the Fermi surface are at 300 K, without spin–orbit coupling. The plasma frequency is Drude's, unscreened. All electrons are taken to have one mean free path λ, which isn't calculated. Correlations that make electrons heavier are left out.", "These figures depend on the U, and this method can leave a real Mott insulator metallic.", "These are the figures of the magnetic order that is given, and can change much with that order.", "The remaining notes are on the crystal's structure and ground state.", "r²SCAN+U can choose the wrong magnetic order, or give one to a crystal that really has none."], "caution": "The crystal's structure or ground state is in some doubt; see the notes after the results.", "values": {"plasma_frequency_eV": 2.35, "rms_fermi_velocity_1e5_m_per_s": 5.08, "resistivity_times_mean_free_path_1e-16_ohm_m2": 47.8, "lowest_plasma_frequency_eV": 2.3, "highest_plasma_frequency_eV": 2.45, "resistivity_times_mean_free_path_along_best_axis_1e-16_ohm_m2": 46.0, "resistivity_times_mean_free_path_along_worst_axis_1e-16_ohm_m2": 48.8, "spin_polarisation_of_current_percent": 100}, "structure": {"cell": {"a": 5.464, "c": 33.501}, "sites": [["Sr", "3a", 0, 0, 0], ["Sr", "6c", 0, 0, 0.1989], ["La", "6c", 0, 0, 0.4019], ["Co", "3b", 0, 0, 0.5], ["Fe", "6c", 0, 0, 0.1012], ["Fe", "6c", 0, 0, 0.3], ["O", "9e", 0.5, 0, 0], ["O", "18h", 0.1629, 0.8371, 0.5347], ["O", "18h", 0.1665, 0.8335, 0.733]], "relaxed_in": "r²SCAN+U (U = 2.3 eV on Co and 2.5 eV on Fe)", "starting_structure": "a calculated one from the Materials Project"}, "ground_state": {"method": "r²SCAN+U", "program": "dft", "energy_above_hull_meV_per_atom": 8, "magnetic_order": "ferromagnetic"}, "notes_on_the_results": {"notes": ["The plasma frequency is 2.30 eV in the ab plane and 2.45 along c, with a root mean square of 2.35.", "The resistivity times λ is 48.8 × 10⁻¹⁶ Ω m² in the ab plane and 46.0 along c, with a harmonic mean of 47.8.", "The mean plasma frequency is 2.35 eV for the majority spin and 0.00 eV for the minority spin, which add in squares. In these sums the two spins have 0.09 and 0.00 states per eV and atom. With one relaxation time, the current's spin polarisation is 100%, in favour of the majority spin.", "The remaining notes are on the crystal's structure and ground state.", "The Co and Fe ions lie on a symmetry axis and, by a rough count from the net moment, may have their d level partly filled, and no run started from a Jahn–Teller distortion that alternates from ion to ion. So r²SCAN+U could have missed a gap that needs such a distortion, or an order of the orbitals or charges.", "The crystal comes out as a metal with its U, which suits insulators: a U favours moments, and an order of charges or orbitals that would open a gap can be missed."]}, "run_times": {"this_property": ["r²SCAN+U single point with band energies, 13 runs (25 atoms, 392 k-points, spin-polarised): from 39 s (bands at 42 k-points) to 2.2 min (bands at 320 k-points) on 16 vCPUs (AMD EPYC), summing to 22 min.", "BoltzTraP2, band interpolation and Boltzmann transport, 5 runs (25 atoms, 4 bands): from 4 s (42 irreducible k-points) to 19 s (1,572 irreducible k-points) on 4 vCPUs (AMD EPYC), summing to 38 s.", "Together these used 5.8 vCPU-hours."]}}